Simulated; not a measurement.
{"formula": "Ti2Co7", "space_group": "Fmmm", "property": "Bader charges", "method": {"name": "r²SCAN, with Bader's analysis of the density", "program": "our DFT code", "known_error": "In our tests on over 100 crystals, our DFT code's and VASP's mean charges of an element differed by 0.01 e in the median, and by about 0.3 e at most, in perchlorates, where our DFT code's match a calculation with all the electrons."}, "notes": ["Sites are numbered by element in the order of the structure's list, and are given only where an element's atoms differ by 0.05 e or more.", "A Bader charge is not an oxidation state: in a salt it's usually smaller, and in an alloy it also counts how the atoms share the space.", "Our own script averages the atoms' charges, and gives any maximum of the density on a bond between two like atoms of a non-metal or metalloid to those atoms.", "Electrons between the atoms, as in an electride, count as an atom's unless the density has a maximum there.", "The remaining notes are on the crystal's structure and ground state.", "r²SCAN puts the magnetic metals Cr, Fe and Co too low in energy beside many of their compounds, so one that has been made can seem unstable, most of all where that element is among its competing phases.", "r²SCAN can give a metal moments that are too large, or that the real one lacks, and can choose the wrong order."], "structure": {"cell": {"a": 4.444, "b": 8.275, "c": 11.731}, "sites": [["Ti", "8i", 0, 0, 0.3625], ["Co", "4a", 0, 0, 0], ["Co", "8e", 0.25, 0.25, 0], ["Co", "16m", 0, 0.1606, 0.1755]], "relaxed_in": "r²SCAN", "starting_structure": "a guess, made by putting other elements into another crystal's structure, and relaxing or resizing it with learned potentials"}, "values": {"mean_charges_e": {"Ti": 1.43, "Co": -0.41}, "charges_of_unlike_sites_e": {"Co1": -0.45, "Co2": -0.36, "Co3": -0.42}, "mean_basin_volumes_Å3": {"Ti": 9.8, "Co": 12.6}}, "ground_state": {"method": "r²SCAN", "program": "our DFT code", "energy_above_hull_meV_per_atom": 32, "magnetic_order": "ferrimagnetic"}, "notes_on_the_results": {"notes": ["The remaining notes are on the crystal's structure and ground state.", "The crystal's relaxation began in space group C2/m with 9 atoms in the primitive cell, and ended within 0.03 Å of the higher symmetry of space group Fmmm."]}, "run_times": {"this_property": ["Our DFT code, r²SCAN single point with Bader charges (9 atoms, 900 k-points, spin-polarised): 77 s on 16 vCPUs (AMD EPYC)."]}}